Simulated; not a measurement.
{"formula": "MgAu5Ga", "space_group": "P4/mmm", "property": "electric field gradients and quadrupole couplings", "method": {"name": "r²SCAN", "program": "dft", "known_error": "In our tests on 74 crystals, 83 quadrupole couplings of various elements lay typically 10% from the measured ones, and within 25% four times in five, though small ones can be far off."}, "notes": ["Spin–orbit coupling is left out, which can move the gradients at and beside Au. In our tests it moved some heavy elements' by next to nothing, and Bi's in Bi₂Se₃ by over half."], "caution": "Some of these results are doubtful; see the notes after them.", "values": {"sites": null}, "structure": {"cell": {"a": 4.182, "c": 7.216}, "sites": [["Mg", "1a", 0, 0, 0], ["Au", "1c", 0.5, 0.5, 0], ["Au", "4i", 0, 0.5, 0.2806], ["Ga", "1b", 0, 0, 0.5]], "relaxed_in": "r²SCAN", "starting_structure": "a calculated one from the Alexandria database"}, "ground_state": {"method": "r²SCAN", "program": "dft", "energy_above_hull_meV_per_atom": 61, "magnetic_order": "none"}, "notes_on_the_results": {"notes": ["The gradients are for atoms at rest. Vzz is the tensor's principal value of largest size, in 10²¹ V/m², and η its asymmetry. C_Q is the size of eQVzz/h, for ¹⁹⁷Au, which has spin 3/2 and Q = +547 mb (Stone, IAEA, INDC(NDS)-0833, 2021). A site's number counts its element's sites in the structure's order. None is given as a value, since a gradient at Au didn't settle.", "At Au1, Vzz = −9.75 along c and η = 0, so ¹⁹⁷Au has C_Q = 129 MHz and its NQR line at 64.5 MHz.", "The gradient at Au2 didn't settle, since its Vzz of about +4.46 changes by 1.22 on a coarser mesh of k-points.", "By Löwdin's projections, Au1's d orbitals hold 9.80 electrons, and dxy + dx²−y² − (dxz + dyz)/2 − dz² is +0.01, with z along the axis of Vzz. These counts move charge from anions to cations, so they compare only between sites with like neighbours, and to about 0.03 electron. A positive imbalance makes Vzz more positive, but uneven p orbitals, which aren't counted, often outweigh it.", "Vzz at other sites: Mg +0.02, Ga +0.49.", "At another element's site that isn't called unsure, a coarser mesh of k-points may change the gradient by up to a quarter, or by 0.04 × 10²¹ V/m² where it is small.", "The remaining notes are on the crystal's structure and ground state.", "Another structure of this formula, one from Alexandria in space group P4/mmm too but with its atoms arranged differently, lies 39 meV per atom below the crystal."]}, "run_times": {"this_property": ["r²SCAN single point with electric field gradients (7 atoms, 3,150 k-points, 800 eV cutoff): 41 s on 16 vCPUs (Intel Xeon).", "r²SCAN single point with electric field gradients (7 atoms, 1,452 k-points, 800 eV cutoff): 58 s on 4 vCPUs (Intel Xeon).", "r²SCAN single point (7 atoms, 720 k-points): 25 s on 4 vCPUs (Intel Xeon).", "Together these used 16 vCPU-minutes."]}}